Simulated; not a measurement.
{"formula": "AgGaO2", "space_group": "Pna2_1", "property": "piezoelectric response", "method": {"name": "r²SCAN, from the Berry phases and stresses of strained cells, the Born charges and the vibrations at Γ, at 0 K", "program": "dft", "known_error": "In our tests of r²SCAN on three crystals like wurtzite, d₃₃ was 2 to 20% from the measured one, and a soft crystal's coefficients, or those whose electrons' and atoms' parts largely cancel, can be much further off."}, "notes": ["The coefficients are the independent ones of one domain, in Voigt's notation, with x along a and y in the plane of a and b. e is for a held strain, and d for a free crystal.", "The remaining notes are on the crystal's structure and ground state.", "A real form can lie above another if it is made at high pressure or temperature. DFT can also misrank two forms, as r²SCAN puts rutile above anatase, and hcp Co above bcc.", "r²SCAN puts Cu's and Ag's filled d levels too high, so such a compound's gap is typically 0.8 to 1.5 eV too narrow, and can close."], "caution": "Some of these results are doubtful; see the notes after them.", "values": {"largest_longitudinal_e_C_per_m2": 0.55, "largest_longitudinal_d_pC_per_N": null, "largest_shear_d_pC_per_N": null, "size_of_hydrostatic_d_pC_per_N": 1.2, "largest_longitudinal_g_mV_m_per_N": 184, "largest_thickness_coupling_k2_percent": 2.3, "largest_shear_thickness_coupling_k2_percent": 9.8, "largest_clamped_film_e31f_C_per_m2": 0.89, "largest_harvesting_figure_GPa": 8.1, "e_C_per_m2": {"e15": -0.13, "e24": -0.41, "e31": -0.23, "e32": -0.44, "e33": 0.55}, "d_pC_per_N": null, "elastic_constants_GPa": {"C11": 114, "C12": 98.2, "C13": 104, "C22": 183, "C23": 112, "C33": 139, "C44": 21.5, "C55": 15.7, "C66": 6.5}}, "structure": {"cell": {"a": 5.531, "b": 7.161, "c": 5.504}, "sites": [["Ag", "4a", 0.0479, 0.1292, 0], ["Ga", "4a", 0.0624, 0.6243, 0.0035], ["O", "4a", 0.0395, 0.5814, 0.3327], ["O", "4a", 0.1173, 0.1669, 0.4267]], "relaxed_in": "r²SCAN", "starting_structure": "a measured one from the Crystallography Open Database"}, "ground_state": {"method": "r²SCAN", "program": "dft", "energy_above_hull_meV_per_atom": 89, "magnetic_order": "none"}, "notes_on_the_results": {"notes": ["Strain coefficients, for a free crystal, as calculated but too unsure to count: d₁₅ = −8.0, d₂₄ = −18.9, d₃₁ = −14.9, d₃₂ = −7.3 and d₃₃ = 20.9 pC/N.", "The longitudinal e is largest in size along c, at +0.55 C/m². Of that, −0.63 comes from the electrons with the atoms held, and +1.18 from the atoms' shifts.", "A plate's most nearly longitudinal thickness vibration has a coupling k² of up to 2.3%, with the plate's normal along c. Along it, the static permittivity with the cell held is 10.8, and the stiffness against stretching is 139 GPa. A shear thickness vibration's k² is up to 9.8%, with the normal along (x, y, z) = (0.00, 0.49, 0.87). Its motion is along (x, y, z) = (0.00, 0.84, −0.55), with an e of 0.48 C/m² in size and a stiffness at zero field of 23.2 GPa. The static permittivity along that normal is 10.3.", "In a film that its substrate holds in the plane, the transverse coefficient e₃₁,f, which is the charge on its faces for a stretch in the plane, is up to 0.89 C/m² in size, with the film's normal along c. With that normal, e₃₁,f is −0.89 C/m² for a stretch along (x, y, z) = (0.00, 1.00, 0.00), against −0.64 for one across that. Of the −0.89, +0.91 comes from the electrons with the atoms held, and −1.80 from the atoms' shifts. The harvesting figure e₃₁,f²/ε is up to 8.1 GPa, with the normal along c, where the film's relative permittivity is 11.0.", "The strain coefficients d are too unsure to count one by one, since together they would change by more than a quarter with C₁₁, C₂₂, … C₆₆ each 1 GPa stiffer and the vibrations stiffer by their likely error. Most of that change comes from the vibrations, the lowest of which is at 40 cm⁻¹. So stiffened, the largest longitudinal d would be 15.4 pC/N and the largest shear coefficient would be 20.9 pC/N. A plate's largest voltage coefficient g is less sensitive, and is 184 mV m/N in size, with the field along c. The hydrostatic coefficient, which is the polarisation that an equal pressure on all sides gives, is less sensitive, and is 1.2 pC/N in size. The least principal strain coefficient for a field along the polar axis is too unsure to count as a result, since a small error in the forces would change it by more than a quarter.", "Those oversensitive figures came out as follows: the largest longitudinal d 20.9 pC/N, the largest shear coefficient 29.2 pC/N and the least principal strain coefficient −14.9 pC/N.", "The remaining notes are on the crystal's structure and ground state.", "The crystal lies 89 meV per atom above another structure of this formula, one from the Materials Project in space group P6_3/mmc."]}, "run_times": {"this_property": ["r²SCAN DFPT Γ-point phonons, permittivity and Born charges with their ground state (16 atoms, 96 k-points, 567-point k-mesh for the density and further k-points of its own for the field's response): 13 s on one H100 GPU.", "r²SCAN single point with Berry-phase polarisation, 7 runs (16 atoms, 448 k-points): 80 s to 2.2 min each on 16 vCPUs (AMD EPYC), summing to 12 min.", "Together these used 3.3 vCPU-hours and 13 s of an H100."]}}